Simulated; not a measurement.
{"formula": "ScNbIr2Bi2", "space_group": "Pmn2_1", "property": "refractive index and optical absorption", "method": {"name": "r²SCAN by independent particles, moved to HSE06's gap, without excitons, local fields, phonons or spin–orbit coupling", "program": "dft", "known_error": "In our tests on 54 crystals with direct gaps over 1.2 eV, it missed the refractive index measured below the gap by 3% on average, while Abbe numbers were about a quarter too high, and absorption near the edge was often only half the measured."}, "notes": ["If p, d or f levels of Ir and Bi form a band edge, spin–orbit coupling mixes them, which can shrink the spread between polarisations.", "The onsets share the error of HSE06's gap. In our tests on nine compounds of Pd, Pt or Ir without moments, none an oxide, fluoride or chloride, HSE06 missed the measured gap by 0.3 eV on average, either way.", "The remaining notes are on the crystal's structure and ground state.", "Without spin–orbit coupling, the gap in r²SCAN of a compound of Pb, Bi or Po can be far wider than the real one, as it is in PbTe and Bi₂Te₃."], "values": {"refractive_index_at_long_wavelengths": 4.24, "electronic_permittivity": 18.0, "refractive_index_at_589_nm": 5.51, "refractive_index_at_589_nm_by_polarisation": {"along a": 5.38, "along b": 5.57, "along c": 5.6}, "birefringence_at_long_wavelengths": 0.039, "birefringence_at_589_nm": 0.217, "abbe_number": null, "onset_of_direct_absorption_at_1_per_μm_eV": 1.04, "onset_above_band_gap_eV": 0.22, "onset_of_direct_absorption_at_10_per_μm_eV": 1.81, "direct_absorption_at_589_nm_per_μm": 27, "efficiency_of_an_ideal_solar_cell_0.5_μm_thick_by_direct_absorption_percent": 23.5}, "structure": {"cell": {"a": 4.511, "b": 9.007, "c": 6.37}, "sites": [["Sc", "2a", 0, 0.1249, 0], ["Nb", "2a", 0, 0.6229, 0.023], ["Ir", "2a", 0, 0.3871, 0.2813], ["Ir", "2a", 0, 0.8603, 0.2437], ["Bi", "2a", 0, 0.1185, 0.4969], ["Bi", "2a", 0, 0.6327, 0.5292]], "relaxed_in": "r²SCAN", "starting_structure": "a calculated one from the Open Quantum Materials Database"}, "ground_state": {"method": "r²SCAN", "program": "dft", "energy_above_hull_meV_per_atom": 24, "magnetic_order": "none"}, "notes_on_the_results": {"notes": ["Every transition is moved up by 0.32 eV, which makes the least direct gap 0.83 eV, as in HSE06. That is also its band gap.", "The transition across r²SCAN's least direct gap, at Γ, is allowed: its Kane energy 2|p|²/m is 1.02 eV, as a mean over polarisations (3.1 along a, 0.00 along b and 0.00 along c).", "Some polarisation reaches 1 per μm at 0.86 eV, and at 1.27 eV all of them do, a spread of 0.41 eV. By axis, it is first reached at 0.86 eV along a, 1.27 eV along b and 1.17 eV along c.", "Up to 8 eV, the mean ε₂, smoothed by 0.1 eV, has a peak of 24 at 3.0 eV.", "Light of 589 nm lies above the direct gap, so the index there is the real part of a complex one, which we haven't tested and which can change fast with the wavelength. The mean index doesn't rise from 656 nm to 486, where it is 5.32 and 4.83, so it has no Abbe number.", "Sunlight (AM1.5G) offers 52.9 mA/cm² above the band gap of 0.83 eV, of which a film 500 nm thick on a mirror, with no reflection at its front, absorbs 47.2. With only the radiative loss of a perfect absorber with that gap, a film's efficiency would be 23.5%."]}, "run_times": {"this_property": ["HSE06 single point with band energies (12 atoms, 72 k-points, bands at 4 k-points): 43 s on 16 vCPUs (AMD EPYC).", "r²SCAN single point with independent-particle optics (12 atoms, 120 k-points, 60-point k-mesh for the optics, 178 bands, k·p interpolation between the k-points): 2.1 min on 4 vCPUs (AMD EPYC).", "r²SCAN single point with independent-particle optics (12 atoms, 120 k-points, 1 k-point for the optics, 58 empty bands): 62 s on 4 vCPUs (AMD EPYC).", "Together these used 24 vCPU-minutes."]}}